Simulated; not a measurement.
{"step": "SiH3CH3* → SiH2CH3* + H*", "face": "W(110)", "about": "Part of a network of reactions for the thermal atomic layer deposition of W on itself. The slab was cut from the crystal at rev-vdW-DF2's lattice (a = 3.172 Å), and is 6.7 Å thick, with its lowest 50% of atoms held. In rev-vdW-DF2's tests of this slab with Cl, CO and an adatom, a finer k-mesh than the energies' moved an energy of adsorption by up to 0.04 eV (2.1%), a wider cell (where the site was the same) by 0.010 eV (0.5%), and more held layers by 0.02 eV (0.8%), where the percentages are of those energies' mean size.", "method": "Plane-wave PAW DFT in our DFT code. rev-vdW-DF2 made the structures and vibrations, from starts that learned potentials proposed, and r²SCAN+rVV10, optB88-vdW and RPBE are single points on those structures. optB88-vdW is close kin to rev-vdW-DF2, so their agreement shows little, and RPBE has no dispersion, so it binds large fragments too weakly. A star marks what is adsorbed. Each fragment is alone in its cell on a clean face, where a film that grows is crowded and rough. Energies are electronic, with no zero-point energy unless they say so. The slab is W64, with its lowest 32 atoms held, in a cell of 1.14 nm² by 25 Å, with a dipole correction. Its k-mesh is 3×3 for structures and 3×3 for energies, which are extrapolated from a Gaussian smearing of 0.2 eV. Each energy had a search for lower electronic states. rev-vdW-DF2's also tested for a magnet, and the other methods have spin only where it found one. Wavenumbers are with the slab held still, so by the reduced mass the stretch of a bond to one of its atoms is too low, by up to about half where that atom is much the lighter. Reactants and products are each at their lowest found, and apart, from runs that aren't among those timed here. For a metal complex that any cycle doses, a whole silane, H2, O2, O3 and N2O, that is only among the forms in which it lands from the gas. Free molecules and solids were relaxed in rev-vdW-DF2 too, in cells and meshes of their own, and each method has one cutoff for them and the slab. Atoms count as bonded within 1.22 times the sum of their covalent radii plus 0.1 Å, and hollows of different stacking aren't told apart.", "search": "The learned potential PET-MAD began 18 scans and 40 guesses with the bonds half made, and refined the lowest, which it also tried at 24 other places. Another learned potential climbed from 32 copies of the lowest tops. DFT tried 1 of the lowest paths, and a lower one may exist. Moves between sites and conformers are taken to be faster than the step. One calculator jumped between all these structures, which is the likely cause of any warning on its trajectory's energy.", "known_errors": ["Against 15 barriers of small molecules on Ru, Rh, Ir and NiAl, derived from measurements (three are those of functionals that match molecular beams, one of them RPBE), the mean absolute error was 0.41 eV (46% of the mean size) in rev-vdW-DF2, 0.50 (55%) in r²SCAN+rVV10, 0.35 (39%) in optB88-vdW and 0.16 (18%) in RPBE. On average rev-vdW-DF2 put the 7 from the gas 0.56 eV (77%) too low, the 5 splittings on the surface 0.29 eV (31%) too low and the 3 recombinations 0.28 eV (22%) too high. In rev-vdW-DF2, 29 differences between them of over 0.2 eV (0.87 on average) were 58% off, and 86% had the right sign. So rev-vdW-DF2 missed our pass mark (0.2 eV and 25%, with differences under 50% off and 85% right in sign). RPBE met it. Trends between faces are barely tested. No measured case had a halogen, a precursor or a large ligand, or was on Mo or a silicide.", "A random 162 steps were searched again on PET-MAD alone, about three times as hard and from another seed. In rev-vdW-DF2 its top was over 0.1 eV lower (about 14% of a typical barrier) in 24, and that much higher in 11. Only 10 of the lower ones were converged saddles that lead to the products, and those were at most 0.5 eV lower.", "As a test of the program alone, VASP made r²SCAN+rVV10 single points on the same structures for 1099 steps of smaller fragments without spin. Its barriers differed from our DFT code's by a mean 0.004 eV (0.6% of their mean size), and by at most 0.03."], "outcome": "The top is a saddle that was converged on DFT's forces, with a negative curvature along its mode. DFT relaxations from its two sides gave the structures before and after it. Those could stop at 0.05 eV/Å, so either may be a shelf and no true minimum.", "top_above_the_reactants_eV": {"rev-vdW-DF2": 0.02, "r²SCAN+rVV10": 0.02, "optB88-vdW": 0.02, "RPBE": 0.02, "range": "0.00 eV, of values near zero (0.00 eV without RPBE)"}, "top_above_the_free_molecule_eV": {"rev-vdW-DF2": -2.82, "r²SCAN+rVV10": -3.3, "optB88-vdW": -2.6, "RPBE": -2.13, "range": "1.17 eV, 43% of their mean size (0.70 eV without RPBE)", "signs": "agree"}, "reaction_energy_eV": {"rev-vdW-DF2": -0.35, "r²SCAN+rVV10": -0.41, "optB88-vdW": -0.34, "RPBE": -0.36, "range": "0.07 eV, 19% of their mean size (0.07 eV without RPBE)", "signs": "agree"}, "rates": {"about": "By transition-state theory, at kT/h over the highest in free energy of the top and the two sides, with no tunnelling, diffusion or count of equivalent paths. Where two fragments meet, a constant is per site, and is to be multiplied by both coverages. The adsorbate's atoms vibrate harmonically on a rigid slab, with imaginary modes and those under 50 cm⁻¹ raised to that, which understates the entropy of what is loosely bound.", "°C": [200, 300, 400], "forward": {"rev-vdW-DF2_zero_point_change_to_the_top_eV": -0.03, "rev-vdW-DF2_prefactor_over_the_top_at_300_°C_per_s": "5.3e+12", "log10_rate_constant_per_s": {"rev-vdW-DF2": [12.8, 12.8, 12.8], "r²SCAN+rVV10": [12.8, 12.8, 12.8], "optB88-vdW": [12.8, 12.8, 12.8], "RPBE": [12.7, 12.8, 12.8], "range": [0.1, 0.0, 0.0], "range_without_RPBE": [0.0, 0.0, 0.0]}}, "backward": {"rev-vdW-DF2_zero_point_change_to_the_top_eV": -0.02, "rev-vdW-DF2_prefactor_over_the_top_at_300_°C_per_s": "7.4e+12", "log10_rate_constant_per_s": {"rev-vdW-DF2": [9.1, 9.8, 10.3], "r²SCAN+rVV10": [8.5, 9.3, 9.8], "optB88-vdW": [9.1, 9.8, 10.3], "RPBE": [8.9, 9.6, 10.1], "range": [0.6, 0.5, 0.5], "range_without_RPBE": [0.6, 0.5, 0.5]}}, "from_the_gas": {"about": "Of an ideal gas that is trapped at every collision, and then either leaves or takes this step, on 15 sites a nm².", "collisions_per_site_and_s_at_10_Pa": [12000.0, 11000.0, 10000.0], "log10_chance_per_collision": {"rev-vdW-DF2": [0.0, 0.0, 0.0], "r²SCAN+rVV10": [0.0, 0.0, 0.0], "optB88-vdW": [0.0, 0.0, 0.0], "RPBE": [0.0, 0.0, 0.0], "range": [0.0, 0.0, 0.0], "range_without_RPBE": [0.0, 0.0, 0.0]}}}, "in_rev-vdW-DF2": {"apart": {"SiH3CH3*": "Si to 3 W; H to 1 W (×3)", "SiH2CH3*": "Si to 3 W; H to 1 W (×2)", "H*": "H to 3 W"}, "along_the_path": {"before": {"eV_against_the_top_on_the_structures_mesh": -0.02, "parting_Si5–H8_Å": 1.77, "bonded": "Si to 3 W; H to 1 W (×3)"}, "top": {"eV_against_the_top_on_the_structures_mesh": 0.0, "parting_Si5–H8_Å": 1.93, "bonded": "Si to 3 W; H to 1 W (×3)"}, "after": {"eV_against_the_top_on_the_structures_mesh": -0.35, "parting_Si5–H8_Å": 3.24, "bonded": "Si to 3 W; H to 1 W (×2); H to 3 W"}}, "at_the_top": {"bonds_to_the_slab_Å": {"Si5–W(s)": [2.5, 2.56, 2.63], "H6–W(s)": [1.85], "H7–W(s)": [1.83], "H8–W(s)": [1.8]}, "own_bonds_Å": {"C1–H2": 1.1, "C1–H3": 1.1, "C1–H4": 1.1, "C1–Si5": 1.87, "Si5–H6": 1.75, "Si5–H7": 1.73}, "bader_charge_e": -0.64, "bader_charges_e": {"C1": -0.71, "H2": 0.03, "H3": 0.03, "H4": 0.03, "Si5": 1.42, "H6": -0.52, "H7": -0.54, "H8": -0.39}, "work_function_eV": {"clean": 5.02, "with_it": 4.55}, "d_band_centre_of_the_bonded_atoms_when_clean_eV": 0.0, "largest_move_of_a_slab_atom_Å": 0.1, "wavenumbers_cm-1": "322i 100 116 157 211 244 287 384 572 602 714 753 771 971 1069 1231 1398 1400 1511 1597 1683 2948 3030 3037", "structure_Å": "C1 0.00 0.00 3.78; H2 -0.89 -0.43 4.26; H3 0.16 1.02 4.16; H4 0.88 -0.61 4.03; Si5 -0.22 0.03 1.92; H6 -1.68 1.00 1.91; H7 -0.92 -1.55 1.87; H8 0.77 1.68 1.70; W(s) -0.78 -1.61 0.04; W(s) -1.77 1.05 0.06; W(s) 1.10 1.05 0.05"}}, "doubts": ["Some of these results are doubtful; see the notes after them."], "notes_on_the_results": {"doubts": ["On PET-MAD the molecule broke as it landed in 26 of 40 tries, so it probably also has a faster way to split than this one."]}, "run_times": ["a search for a fragment's poses with the learned potential PET-MAD (72 atoms): 284 s on 16 vCPUs (Intel Xeon).", "a search for a step's saddles with the learned potential PET-MAD (72 atoms): 523 s on 16 vCPUs (AMD EPYC).", "rev-vdW-DF2 search for a saddle and its ends in our DFT code, with the learned potential PET-MAD choosing the steps (72 atoms): 1,010 s on 16 vCPUs (AMD EPYC).", "rev-vdW-DF2 relaxation of a slab in our DFT code (64 atoms): 78 s on 16 vCPUs (Intel Xeon).", "rev-vdW-DF2 single point on a slab in our DFT code, with a search for lower electronic states, 3 runs (64 to 72 atoms): 122 to 387 s each on 16 vCPUs (AMD EPYC, Intel Xeon).", "r²SCAN+rVV10 single point on a slab in our DFT code, with a search for lower electronic states, 2 runs (64 to 72 atoms): 151 to 283 s each on 16 vCPUs (AMD EPYC, Intel Xeon).", "optB88-vdW single point on a slab in our DFT code, with a search for lower electronic states, 2 runs (64 to 72 atoms): 45 to 115 s each on 16 vCPUs (AMD EPYC, Intel Xeon).", "RPBE single point on a slab in our DFT code, with a search for lower electronic states, 2 runs (64 to 72 atoms): 29 to 185 s each on 16 vCPUs (AMD EPYC, Intel Xeon).", "searches for saddles and their ends with a learned potential, and not DFT (72 atoms): 15 s on one shared H100.", "rev-vdW-DF2 force constants of an adsorbate by finite differences in our DFT code, 2 runs (72 atoms): 523 to 691 s each on 16 vCPUs (AMD EPYC)."]}